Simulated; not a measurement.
{"formula": "Mg8Pt2Si", "space_group": "Immm", "property": "optical response and colour of a metal", "method": {"name": "r²SCAN", "program": "dft", "known_error": "In our tests on 21 metals, its reflectance near 633 nm missed the measured one by 4 percentage points in the median, but by 19 to 28 in copper, TiN and AuAl₂, and in an earlier test by 38 in VN."}, "notes": ["The spectrum is that of independent particles, without local fields or spin–orbit coupling. The free electrons' damping isn't calculated, but taken as 0.1 eV. The transitions between bands are smeared by 0.1 eV, and their lifetimes, which would smooth peaks and dips, are left out.", "A reflectance is a flat surface's at normal incidence, and the colour is that of its mirror reflection in daylight. They and ε are means over polarisations. The film is free-standing and has that mean ε, and the sunlight is AM1.5G. The sphere is far smaller than the wavelength, and a value for a range is a mean over photon energy. The dip is the lowest clear local minimum from 390 to 750 nm, and its place is only rough.", "The lowest plasmon is taken as the first energy at which ε₁ rises through zero with an ε₂ under 2, or under 5 if that zero is sharp. The strongest peak of energy loss can lie far higher. Over 8 eV ε₁ often grazes zero, so the plasmon can be many eV wide, and another zero could have counted. Its energy hasn't been tested against measurement."], "values": {"unscreened_plasma_energy_of_free_electrons_eV": 5.01, "least_unscreened_plasma_energy_over_polarisations_eV": 4.58, "polarisation_of_plasmon_and_onset": "along a", "lowest_plasmon_eV": 13.27, "interband_onset_eV": null, "reflectance_percent": {"450 nm": 60, "550 nm": 56, "633 nm": 57, "650 nm": 58}, "permittivity_at_633_nm": {"ε1": -4.6, "ε2": 17}, "dip_in_reflectance": {"wavelength_nm": 580, "reflectance_percent": 54}, "interband_ε2": {"0.5 eV": 59, "0.75 eV": 40, "1 eV": 34, "1.25 eV": 29, "1.5 eV": 22, "2 eV": 16, "3 eV": 12, "5 eV": 4.1}, "plasmonic_quality_−ε1/ε2_at_633_nm": 0.27, "colour_CIELAB": {"L*": 80, "a*": 0, "b*": -3, "C*": 3}, "sunlight_absorbed_by_an_opaque_piece_percent": 35, "daylight_through_a_10_nm_film_percent": 23, "width_of_hyperbolic_range_eV": 0.0, "absorption_of_a_small_sphere_in_water_um2_per_um3": {"400 to 700 nm": 16, "700 to 1350 nm": 5.2}, "mean_interband_ε2_from_800_to_2500_nm": 34}, "structure": {"cell": {"a": 4.462, "b": 6.635, "c": 13.697}, "sites": [["Mg", "4g", 0, 0.2898, 0], ["Mg", "4i", 0, 0, 0.1695], ["Mg", "8l", 0, 0.2281, 0.3429], ["Pt", "4j", 0.5, 0, 0.3207], ["Si", "2b", 0, 0.5, 0.5]], "relaxed_in": "r²SCAN", "starting_structure": "a calculated one from the Alexandria database"}, "ground_state": {"method": "r²SCAN", "program": "dft", "energy_above_hull_meV_per_atom": 65, "magnetic_order": "none"}, "notes_on_the_results": {"notes": ["The free electrons' plasma energy is 5.01 eV (5.6 along a, 4.8 along b and 4.6 along c). The plasmon is given for light polarised along a, where the crystal conducts best. That polarisation's ε₁ first rises through zero at 2.07 eV, but with an ε₂ of 17 that is too damped to count as a plasmon. The lowest zero that is sharp, or has little loss, is the plasmon at 13.27 eV.", "For light polarised along a, the ε₂ of the transitions between bands is already over 1 at 0.3 eV, the lowest energy that is looked at, so no onset is given. A clear window, in which it stays under 1 just above the plasmon, is looked for only where the plasmon lies under 5 eV.", "At 633 nm, depending on the polarisation, it reflects 56% along a, 59% along b and 56% along c, a contrast of 3 points.", "The absorption of a small sphere of it in water has no strong, clear peak between 0.5 and 5 eV, but rises to 133 μm² per μm³ by 5 eV. The sphere's plasmon needs ε₁ near −3.5 and a small ε₂.", "From 2.08 eV to 2.22 eV, ε₁ is negative for one polarisation and positive for another. But to count as hyperbolic it has to be larger in size than ε₂ in both, and no such range is 0.05 eV wide. Within that stretch it comes nearest at 2.16 eV, where ε is 1.8 + 21i along a, −4.9 + 16i along b and −1.9 + 17i along c."]}, "run_times": {"this_property": ["r²SCAN single point with independent-particle optics (11 atoms, 320 k-points, 160-point k-mesh for the optics, 132 bands, k·p interpolation between the k-points): 78 s on 4 vCPUs (AMD EPYC)."]}}